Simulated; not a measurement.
{"defect": "interstitial C", "place": "5.5 Å into the amorphous SiO₂ from interface 1, the Si face, (0001), of 4H-SiC under nitrided SiO₂", "stack": "nitrided SiO₂ on the polar faces of 4H-SiC", "series": ["interstitial C in a stack of nitrided SiO₂ on the polar faces of 4H-SiC, by its depth at interface 1, the Si face, (0001), of 4H-SiC under nitrided SiO₂"], "model": "The clean cell has 283 atoms and is 11.1 × 11.1 Å in the plane. It repeats 15 Å of 4H-SiC and 12 Å of amorphous SiO₂, with no vacuum. In the plane the 4H-SiC has r²SCAN's lattice constant (a = 3.078 Å). The film is one small, fully bonded network of about 2.3 g/cm³, which stands in for the glass. It has five N atoms near interface 1, but its band edges and permittivity are taken as the pure oxide's. Interface 1 has six Si–O and five Si–N bonds to the film, with one C adatom on three Si. Interface 2 has three C–Si and three C–O bonds to the film, with eight threefold N atoms in place of C. The cell is one of 48 networks that were annealed by switching bonds under a model of springs, with three H atoms on chosen sorts of site. The learned potential PET-MAD relaxed the lowest, and r²SCAN chose among eight for a low energy, a clean gap, a small field in the channel and a usual density. The cell was aged until 47 anneals and pushes with PET-MAD proposed nothing that r²SCAN put 0.01 eV lower. r²SCAN then relaxed its atoms and its period. A real interface has many local structures, and this is only one.", "method": "Plane-wave PAW DFT in our DFT code, with waves that fade out about a cutoff of 510 eV and end at 561, the one k-point (¼, ¼, ¼) and 0.01 eV of Gaussian smearing. The meta-GGA r²SCAN and the screened hybrid HSE06 each relaxed all the atoms, at a fixed lattice. The learned potential PET-MAD, which knows no charge, relaxed 80 starts near this site and proposed 28 forms. Rough neutral single points, and then the relaxed states' orbitals, suggested which charges could be stable with the Fermi level between about -1.6 and 4.7 eV on HSE06's scale below. No charge past ±4 was tried, nor past ±2 in a cell that differs from the clean one only by an O atom or an added H. r²SCAN relaxed the likeliest forms, and some that were built by rule, with the charge +2, +1, 0, −1 or −2. In each charge that it held, it also relaxed any new form among the lowest two that another learned potential found from those forms and 32 or more distortions. That search had two rounds, whose starts and forms are counted together, repeats included. The second had more and other distortions, and handed up to twice as many forms to r²SCAN. HSE06 relaxed the lowest of them and further starts, with the charge +2, +1, 0, −1 or −2. Each charge's lowest state was then solved again, in every functional, with a free spin and a search for lower electronic states. A charge counts only if it stays at the defect. Its periodic images are removed by this study's own solution of Komsa and Pasquarello's model, with a Gaussian charge and a fitted dipole between layers of calculated permittivity, lined up at the far atoms. As a check, HSE06 relaxed each state again in a cell of twice the area, without that search. A layer's band edges are calculated apart, in the same functional on a k-mesh, and lined up by the potential at its inner atoms. They are the bulk material's, and lack a thin layer's confinement, though a monolayer's are those of the lone sheet. A crystal's have r²SCAN's shift from spin–orbit coupling, which nothing else has, and a glass's lie in the tails of its bands. No energy has vibrations or temperature.", "known_errors": "Against 10 measured levels of dangling bonds at Si and SiC under SiO₂, HSE06 was 0.58 eV off on average (28% of the gap). That failed our check, as it did no better between like cases than predicting no change. On Si its +1/0 levels were on average 0.31 eV too low (28%), and its 0/−1 levels 0.13 eV too high (12%). On SiC those of a C adatom over a second-layer C, which may not be the measured centre, were 2.01 eV too high (62%). On the hollow site, which was tried afterwards, its +1/0 level was 0.43 eV too low (13%), and its 0/−1 level 0.92 eV too high (28%). Against 46 measured levels of main-group defects in bulk crystals, placed in the middle of such stacks' channels, HSE06 gave a value for 43, and was 0.13 eV off on average (7% of the gap). That missed our marks, but beat predicting no change between like cases. Against 24 measured levels of transition metals placed likewise, HSE06 was 0.18 eV off on average (13% of the gap). That passed our check. Against 9 measured levels in insulators, which are less surely assigned, HSE06 gave a value for 7, and was 0.54 eV off on average (8% of the insulator's calculated gap), mostly too low. That missed our marks, but beat predicting no change between like cases. Against 36 measured valence offsets at insulators, HSE06 was 0.73 eV off on average (36% of their size), mostly too low. That missed our marks, but beat predicting no change between like cases. HSE06's isotropic hyperfine couplings were a median of 22% from 9 measured ones. That missed our marks, but beat predicting no change between like cases. A 4×4 k-mesh moved r²SCAN's formation energies of seven defects by up to 0.03 eV (about 1%) in a stack on Si that is 12 Å wide, and a Si vacancy's by 0.18 eV (about 5%) in one of 11 Å. The search for forms had one round unless the method says two, and it can miss a lower one, above all in a glass. After one round, a harder search put some charge over 0.1 eV lower in r²SCAN in 18 of 70 random defects, by 0.55 eV on average (19% of those formation energies) and up to 1.3. After two, a third round did so in 8 of 50 others, by 0.47 eV on average (23% of those formation energies) and up to 1.0. A state with fewer than two unpaired electrons had our DFT code's light search for lower electronic states, and its standard one lowered none of 180 such states. In 139 defects, VASP's r²SCAN levels on the same structures differed by 0.02 eV on average (0.8% of the first layer's HSE06 gap).", "notes": ["In HSE06 these atoms have left their sites in the clean stack, by up to 2.0 Å: in charge +2, 0 and −1, O246. The energies and levels of such a charge include that rearrangement.", "In charge −1 the atoms ended in different forms in HSE06 and r²SCAN, so part of their difference is one of structure.", "In HSE06's charge −1 the added atom has pushed one of the stack's own over 2 Å away. The place given is the added atom's, and the trap may lie several Å from it.", "The defect may have further levels in its own layer's wider gap, since a charge whose orbital lies in the bands of 4H-SiC can't be kept on it here.", "At a level outside the gap of 4H-SiC, one of the two charges would in time give its carrier to those bands. It stays at the defect here, since this thin cell's gap is wider or its own atoms hold it."], "conventions": "Edges, levels and orbitals count from each functional's own valence edge of 4H-SiC, where that layer comes nearest to the defect. A formation energy has the Fermi level there, and exchanges atoms with graphite. A solid element has its r²SCAN structure, a dense k-mesh, and no spin unless it's Cr, Mn, Fe, Co or Ni. Atoms keep their numbers in the clean stack. The near atoms' places count from the defect's centre, with z across the layers. Each is at its periodic image nearest that, so a bond may cross the cell's edge. An IAO charge is an atom's charge in our DFT code's intrinsic atomic orbitals. A distortion includes any shift of whole layers against each other, which so small a cell can exaggerate.", "band_edges_eV": {"HSE06": {"4H-SiC": {"valence": 0.0, "conduction": 3.13}, "amorphous SiO₂": {"valence": -2.51, "conduction": 4.96}}, "HISS": {"4H-SiC": {"valence": 0.0, "conduction": 3.67}, "amorphous SiO₂": {"valence": -2.87, "conduction": 5.67}}, "TASK": {"4H-SiC": {"valence": 0.0, "conduction": 2.96}, "amorphous SiO₂": {"valence": -2.36, "conduction": 6.14}}, "r²SCAN": {"4H-SiC": {"valence": 0.0, "conduction": 2.6}, "amorphous SiO₂": {"valence": -2.07, "conduction": 4.29}}, "G₀W₀ from HSE06, in the bulk crystal, on HSE06's scale, with no like correction to the defect's levels": {"known_error": "G₀W₀'s edges aren't shown to be better than the hybrids'. It has no vertex terms or vibrations, its gap of Si is 1.41 eV, or 26% over the 1.12 measured at room temperature, and a start from r²SCAN made seven crystals' gaps 6 to 15% narrower.", "4H-SiC": {"valence": -0.68, "conduction": 3.01}}}, "lowest held charges as the Fermi level rises through the gap of 4H-SiC": {"HSE06": ["+2", "0"], "HISS": ["+2", "0", "−1"], "TASK": ["+2", "0"], "r²SCAN": ["+2", "0"]}, "charge_transition_levels": [{"charges": "+2/+1", "eV": {"HSE06": 0.86, "HISS": 1.01, "TASK": 0.5, "r²SCAN": 0.37}, "against 4H-SiC": {"in the gap": ["HSE06", "HISS", "TASK", "r²SCAN"]}, "in_HSE06": {"both_charges_can_be_the_lowest": false, "mass_weighted_distortion_angstrom_root_u": 9.7, "note": "The two charges differ in their bonds, so the distortion and any relaxation energy include that rebonding, which may have a barrier.", "from the edges of 4H-SiC, eV": {"over_valence": 0.86, "under_conduction": 2.27}, "from the edges of amorphous SiO₂, eV": {"over_valence": 3.37, "under_conduction": 4.1}, "at the fixed atoms of charge +2": {"vertical_level_eV": 2.81, "relaxation_energy_eV": 1.94}, "eV in a cell of twice the area": 0.74}}, {"charges": "+2/0", "eV": {"HSE06": 0.5, "HISS": 0.79, "TASK": 0.13, "r²SCAN": 0.08}, "against 4H-SiC": {"in the gap": ["HSE06", "HISS", "TASK", "r²SCAN"]}, "in_HSE06": {"both_charges_can_be_the_lowest": true, "mass_weighted_distortion_angstrom_root_u": 10.5, "note": "The two charges differ in their bonds, so the distortion and any relaxation energy include that rebonding, which may have a barrier.", "from the edges of 4H-SiC, eV": {"over_valence": 0.5, "under_conduction": 2.63}, "from the edges of amorphous SiO₂, eV": {"over_valence": 3.01, "under_conduction": 4.46}, "eV in a cell of twice the area": 0.46}}, {"charges": "+1/0", "eV": {"HSE06": 0.14, "HISS": 0.57, "TASK": -0.24, "r²SCAN": -0.21}, "against 4H-SiC": {"in the gap": ["HSE06", "HISS"], "under the valence edge": ["TASK", "r²SCAN"]}, "in_HSE06": {"both_charges_can_be_the_lowest": false, "mass_weighted_distortion_angstrom_root_u": 9.6, "note": "The two charges differ in their bonds, so the distortion and any relaxation energy include that rebonding, which may have a barrier.", "from the edges of 4H-SiC, eV": {"over_valence": 0.14, "under_conduction": 3.0}, "from the edges of amorphous SiO₂, eV": {"over_valence": 2.65, "under_conduction": 4.83}, "at the fixed atoms of charge +1": {"vertical_level_eV": 2.75, "relaxation_energy_eV": 2.62}, "eV in a cell of twice the area": 0.18}}, {"charges": "0/−1", "eV": {"HSE06": 3.21, "HISS": 3.51, "TASK": 3.17, "r²SCAN": 2.92}, "against 4H-SiC": {"over the conduction edge": ["HSE06", "TASK", "r²SCAN"], "in the gap": ["HISS"]}, "in_HSE06": {"both_charges_can_be_the_lowest": true, "mass_weighted_distortion_angstrom_root_u": 8.7, "note": "The two charges differ in their bonds, so the distortion and any relaxation energy include that rebonding, which may have a barrier.", "from the edges of 4H-SiC, eV": {"over_valence": 3.21, "under_conduction": -0.07}, "from the edges of amorphous SiO₂, eV": {"over_valence": 5.72, "under_conduction": 1.76}, "at the fixed atoms of charge −1": {"vertical_level_eV": 1.07, "relaxation_energy_eV": 2.14}, "eV in a cell of twice the area": 3.17}}], "U = E(q+1) + E(q−1) − 2E(q), in eV, by q": {"+1": {"HSE06": -0.73, "HISS": -0.45, "TASK": -0.74, "r²SCAN": -0.59}, "0": {"HSE06": 3.07, "HISS": 2.95, "TASK": 3.41, "r²SCAN": 3.13}}, "charge_states": [{"charge": "+2", "formation_energy_eV": {"HSE06": 2.94, "HISS": 2.54, "r²SCAN": 3.81}, "in_HSE06": {"net_spin_moment_mu_B": 0, "atoms": [{"atom": "C284", "bonds_angstrom": {"O246": 1.112, "Si218": 1.972}, "bond_angles_degrees": [168.7], "iao_charge": 0.34}, {"atom": "Si215", "bonds_angstrom": {"O247": 1.57, "O244": 1.584, "O240": 1.631, "O227": 1.754}, "bond_angles_degrees": [87.4, 110.1, 111.9, 112.9, 115.0, 117.3], "iao_charge": 1.85, "iao_charge_in_the_clean_stack": 1.85}, {"atom": "O246", "bonds_angstrom": {"C284": 1.112}, "iao_charge": -0.08, "iao_charge_in_the_clean_stack": -0.91}, {"atom": "Si218", "bonds_angstrom": {"O231": 1.582, "O235": 1.59, "O234": 1.606, "C284": 1.972}, "bond_angles_degrees": [93.6, 103.3, 105.2, 112.1, 118.2, 119.2], "iao_charge": 1.77, "iao_charge_in_the_clean_stack": 1.84}], "new_bonds_angstrom": {"Si215–O227": 1.75, "Si218–C284": 1.97, "O246–C284": 1.11}, "broken_bonds_angstrom": {"Si215–O246": 3.34, "Si218–O246": 3.07}, "largest_move_of_a_host_atom_angstrom": {"within 5 Å": 1.52, "beyond": 0.59}, "localised_orbitals": [{"eV": 1.64, "spin": "both", "filling": 0.0, "share_on_the_near_atoms": 0.98, "largest_shares": {"C284": 0.56, "O246": 0.26}}, {"eV": 2.14, "spin": "both", "filling": 0.0, "share_on_the_near_atoms": 0.98, "largest_shares": {"C284": 0.55, "O246": 0.26}}], "included_correction_for_periodic_images_eV": 0.68, "near_atoms_angstrom": {"C284": [0.47, 0.64, -0.1], "O246": [-0.6, 0.85, 0.1], "Si218": [2.35, 0.03, -0.14], "O235": [2.22, -0.77, 1.23], "O226": [-1.53, -0.32, -2.2], "O278": [1.18, 1.07, -2.36], "O244": [-1.74, -0.87, 2.09], "O234": [2.49, -0.81, -1.5], "Si215": [-2.26, -1.9, 1.01], "O247": [-2.98, -1.21, -0.2], "O240": [-1.15, -3.04, 0.66], "O262": [0.93, 3.18, 0.32], "O231": [3.17, 1.37, 0.04], "Si211": [1.86, -0.3, -2.97], "Si193": [-3.03, -0.58, -1.7], "O282": [0.59, -1.23, -3.4], "O277": [0.91, -0.57, 3.57], "O227": [-3.27, -3.19, 1.64]}}, "change of HSE06's formation energy in a cell of twice the area, eV": 0.1, "higher_forms_without_the_electronic_search": {"r²SCAN": [{"eV_higher": 0.39, "net_spin_moment_mu_B": 0, "new_bonds_angstrom": {"Si205–O251": 1.75, "Si209–C284": 1.89, "O273–C284": 1.29, "O278–C284": 1.25}, "broken_bonds_angstrom": {"Si205–O278": 2.81, "Si209–O273": 2.4}}, {"eV_higher": 0.89, "net_spin_moment_mu_B": 0, "new_bonds_angstrom": {"Si215–O227": 1.76, "O246–C284": 1.14}, "broken_bonds_angstrom": {"Si215–O246": 3.66}}, {"eV_higher": 1.19, "net_spin_moment_mu_B": 0, "new_bonds_angstrom": {"Si215–O227": 1.79, "O246–C284": 1.14}, "broken_bonds_angstrom": {"Si215–O246": 3.65}}]}}, {"charge": "+1", "formation_energy_eV": {"HSE06": 3.81, "HISS": 3.56, "r²SCAN": 4.18}, "in_HSE06": {"net_spin_moment_mu_B": 1, "atoms": [{"atom": "C284", "bonds_angstrom": {"O246": 1.21, "Si218": 1.903}, "bond_angles_degrees": [119.0], "iao_charge": 0.11}, {"atom": "Si218", "bonds_angstrom": {"O231": 1.586, "O235": 1.615, "O234": 1.631, "C284": 1.903}, "bond_angles_degrees": [89.5, 106.6, 110.1, 112.3, 117.4, 117.4], "iao_charge": 1.74, "iao_charge_in_the_clean_stack": 1.84}, {"atom": "O246", "bonds_angstrom": {"C284": 1.21, "Si215": 1.747}, "bond_angles_degrees": [133.5], "iao_charge": -0.34, "iao_charge_in_the_clean_stack": -0.91}], "new_bonds_angstrom": {"Si218–C284": 1.9, "O246–C284": 1.21}, "broken_bonds_angstrom": {"Si218–O246": 2.7}, "largest_move_of_a_host_atom_angstrom": {"within 5 Å": 0.59, "beyond": 0.5}, "hirshfeld_spins": {"C284": 0.61, "O246": 0.19}, "hyperfine_couplings_MHz": [{"atom": "C284", "isotope": "C-13", "isotropic": 226.3, "principal_values": [151.8, 158.5, 368.7]}, {"atom": "Si218", "isotope": "Si-29", "isotropic": -156.5, "principal_values": [-183.7, -143.3, -142.5]}, {"atom": "O246", "isotope": "O-17", "isotropic": -10.1, "principal_values": [-79.0, 19.6, 29.3]}, {"atom": "Si215", "isotope": "Si-29", "isotropic": -34.0, "principal_values": [-41.6, -30.2, -30.1]}], "localised_orbitals": [{"eV": -1.78, "spin": "up", "filling": 1.0, "share_on_the_near_atoms": 0.45, "largest_shares": {"C284": 0.25, "O246": 0.1}}, {"eV": 1.87, "spin": "down", "filling": 0.0, "share_on_the_near_atoms": 0.98, "largest_shares": {"C284": 0.6, "O246": 0.17, "Si218": 0.09}}, {"eV": 1.93, "spin": "up", "filling": 0.0, "share_on_the_near_atoms": 0.98, "largest_shares": {"C284": 0.62, "O246": 0.2}}, {"eV": 2.41, "spin": "down", "filling": 0.0, "share_on_the_near_atoms": 0.98, "largest_shares": {"C284": 0.62, "O246": 0.19}}], "included_correction_for_periodic_images_eV": 0.17, "near_atoms_angstrom": {"C284": [0.45, 0.16, 0.05], "O246": [-0.25, -0.82, -0.11], "Si215": [-1.67, -1.43, 0.7], "Si218": [2.33, -0.01, -0.15], "O244": [-1.61, -0.64, 2.06], "O226": [-1.6, -0.15, -2.28], "O235": [2.39, -0.85, 1.22], "O278": [1.22, 1.07, -2.37], "O247": [-2.88, -1.07, -0.24], "O234": [2.58, -0.82, -1.55], "O240": [-1.21, -2.95, 0.76], "O262": [0.89, 3.17, 0.34], "O231": [3.08, 1.38, 0.03], "Si211": [1.88, -0.31, -2.97], "Si193": [-3.08, -0.44, -1.73], "O282": [0.57, -1.2, -3.37], "O277": [0.96, -0.55, 3.54]}}, "change of HSE06's formation energy in a cell of twice the area, eV": -0.02, "higher_forms_without_the_electronic_search": {"HSE06": [{"eV_higher": 0.1, "net_spin_moment_mu_B": 1, "new_bonds_angstrom": {"Si215–C284": 2.1, "Si218–C284": 2.08, "O246–C284": 1.17}, "broken_bonds_angstrom": {"Si215–O246": 2.65, "Si218–O246": 2.85}}], "r²SCAN": [{"eV_higher": 0.08, "net_spin_moment_mu_B": 1, "new_bonds_angstrom": {"Si215–C284": 1.87, "O246–C284": 1.2}, "broken_bonds_angstrom": {"Si215–O246": 2.98}}, {"eV_higher": 0.26, "net_spin_moment_mu_B": 1, "new_bonds_angstrom": {"Si209–C284": 1.92, "O262–C284": 1.22}, "broken_bonds_angstrom": {"Si209–O262": 2.86}}, {"eV_higher": 0.36, "net_spin_moment_mu_B": 1, "new_bonds_angstrom": {"Si205–C284": 1.93, "Si209–C284": 1.93, "O273–C284": 1.2}, "broken_bonds_angstrom": {"Si205–O273": 2.72, "Si209–O273": 2.68}}, {"eV_higher": 0.41, "net_spin_moment_mu_B": 1, "new_bonds_angstrom": {"Si218–C284": 1.85, "O246–C284": 1.21}, "broken_bonds_angstrom": {"Si218–O246": 2.93}}, {"eV_higher": 1.08, "net_spin_moment_mu_B": 1, "new_bonds_angstrom": {"Si209–C284": 1.84, "O273–C284": 1.38, "O278–C284": 1.45}, "broken_bonds_angstrom": {"Si209–O273": 2.41}}]}}, {"charge": "0", "formation_energy_eV": {"HSE06": 3.94, "HISS": 4.13, "r²SCAN": 3.97}, "in_HSE06": {"net_spin_moment_mu_B": 0, "atoms": [{"atom": "C284", "bonds_angstrom": {"O246": 1.215, "Si218": 1.941, "Si215": 1.947}, "bond_angles_degrees": [104.7, 121.8, 132.4], "iao_charge": -0.17}, {"atom": "Si215", "bonds_angstrom": {"O244": 1.606, "O247": 1.622, "O240": 1.632, "C284": 1.947}, "bond_angles_degrees": [99.8, 107.9, 108.0, 108.3, 109.2, 122.9], "iao_charge": 1.63, "iao_charge_in_the_clean_stack": 1.85}, {"atom": "O246", "bonds_angstrom": {"C284": 1.215}, "iao_charge": -0.37, "iao_charge_in_the_clean_stack": -0.91}, {"atom": "Si218", "bonds_angstrom": {"O231": 1.624, "O235": 1.631, "O234": 1.664, "C284": 1.941}, "bond_angles_degrees": [98.2, 105.2, 110.5, 110.7, 114.4, 117.3], "iao_charge": 1.65, "iao_charge_in_the_clean_stack": 1.84}], "new_bonds_angstrom": {"Si215–C284": 1.95, "Si218–C284": 1.94, "O246–C284": 1.21}, "broken_bonds_angstrom": {"Si215–O246": 2.54, "Si218–O246": 2.78}, "largest_move_of_a_host_atom_angstrom": {"within 5 Å": 1.69, "beyond": 0.21}, "localised_orbitals": [{"eV": -0.04, "spin": "both", "filling": 1.0, "share_on_the_near_atoms": 0.97, "largest_shares": {"O246": 0.44, "C284": 0.2, "Si215": 0.11, "Si218": 0.09}}, {"eV": 3.94, "spin": "both", "filling": 0.0, "share_on_the_near_atoms": 0.89, "largest_shares": {"C284": 0.42, "O246": 0.26}}], "included_correction_for_periodic_images_eV": 0.0, "near_atoms_angstrom": {"C284": [0.0, 0.0, 0.0], "O246": [-0.59, 1.06, -0.08], "Si218": [1.93, -0.11, -0.17], "Si215": [-1.34, -1.27, 0.63], "O235": [2.24, -0.91, 1.22], "O244": [-1.53, -0.74, 2.13], "O226": [-1.66, -0.08, -2.35], "O247": [-2.71, -1.0, -0.2], "O278": [1.2, 1.05, -2.44], "O234": [2.36, -0.94, -1.55], "O231": [2.77, 1.28, -0.05], "O240": [-1.08, -2.88, 0.67], "O262": [0.87, 3.23, 0.4], "Si211": [1.8, -0.37, -2.99], "Si193": [-3.08, -0.4, -1.65], "O282": [0.48, -1.21, -3.47], "O277": [0.98, -0.54, 3.59]}}, "change of HSE06's formation energy in a cell of twice the area, eV": 0.02, "higher_forms_without_the_electronic_search": {"r²SCAN": [{"eV_higher": 0.37, "net_spin_moment_mu_B": 0, "new_bonds_angstrom": {"Si205–C284": 1.89, "Si209–C284": 1.9, "O273–C284": 1.22}, "broken_bonds_angstrom": {"Si205–O273": 2.71, "Si209–O273": 2.64}}, {"eV_higher": 0.98, "net_spin_moment_mu_B": 0, "new_bonds_angstrom": {"Si209–C284": 2.03, "Si218–C284": 1.92, "O231–C284": 1.36, "O278–C284": 1.79}, "broken_bonds_angstrom": {"Si218–O231": 2.43}}, {"eV_higher": 1.21, "net_spin_moment_mu_B": 2, "new_bonds_angstrom": {"Si218–C284": 1.81, "O246–C284": 1.33}, "broken_bonds_angstrom": {"Si218–O246": 2.63}}, {"eV_higher": 1.28, "net_spin_moment_mu_B": 0, "new_bonds_angstrom": {"Si205–C284": 1.84, "Si211–C284": 1.84, "Si218–O278": 1.89, "O278–C284": 1.24}, "broken_bonds_angstrom": {"Si205–O278": 2.71, "Si211–O278": 2.66}}, {"eV_higher": 1.51, "net_spin_moment_mu_B": 0, "new_bonds_angstrom": {"Si209–C284": 1.89, "O262–C284": 1.3}, "broken_bonds_angstrom": {"Si209–O262": 2.77}}, {"eV_higher": 1.71, "net_spin_moment_mu_B": 0, "new_bonds_angstrom": {"Si215–C284": 1.88, "O246–C284": 1.3}, "broken_bonds_angstrom": {"Si215–O246": 2.6}}, {"eV_higher": 2.44, "net_spin_moment_mu_B": 0, "new_bonds_angstrom": {"Si209–C284": 1.85, "O273–C284": 1.3}, "broken_bonds_angstrom": {"Si209–O273": 2.63}}]}}, {"charge": "−1", "formation_energy_eV": {"HSE06": 7.15, "HISS": 7.64, "r²SCAN": 6.88}, "in_HSE06": {"net_spin_moment_mu_B": 1, "atoms": [{"atom": "C284", "bonds_angstrom": {"O246": 1.345, "Si218": 1.858, "Si215": 1.913}, "bond_angles_degrees": [112.3, 121.5, 126.1], "iao_charge": -0.46}, {"atom": "Si215", "bonds_angstrom": {"O244": 1.616, "O247": 1.635, "O240": 1.663, "C284": 1.913}, "bond_angles_degrees": [103.5, 104.1, 104.4, 106.8, 112.4, 124.3], "iao_charge": 1.64, "iao_charge_in_the_clean_stack": 1.85}, {"atom": "O246", "bonds_angstrom": {"C284": 1.345, "Si209": 1.798}, "bond_angles_degrees": [137.6], "iao_charge": -0.54, "iao_charge_in_the_clean_stack": -0.91}, {"atom": "Si218", "bonds_angstrom": {"O231": 1.626, "O235": 1.643, "O234": 1.689, "C284": 1.858}, "bond_angles_degrees": [104.0, 104.6, 106.6, 111.2, 113.0, 117.1], "iao_charge": 1.63, "iao_charge_in_the_clean_stack": 1.84}], "new_bonds_angstrom": {"Si209–O246": 1.8, "Si215–C284": 1.91, "Si218–C284": 1.86, "O246–C284": 1.35}, "broken_bonds_angstrom": {"Si215–O246": 2.72, "Si218–O246": 2.81}, "largest_move_of_a_host_atom_angstrom": {"within 5 Å": 2.0, "beyond": 0.61}, "hirshfeld_spins": {"C284": 0.51, "O246": 0.22, "Si218": 0.08}, "hyperfine_couplings_MHz": [{"atom": "C284", "isotope": "C-13", "isotropic": 58.7, "principal_values": [-1.1, -0.1, 177.4]}, {"atom": "O246", "isotope": "O-17", "isotropic": -28.0, "principal_values": [-108.4, 11.0, 13.3]}, {"atom": "Si215", "isotope": "Si-29", "isotropic": 49.4, "principal_values": [43.8, 50.8, 53.7]}, {"atom": "Si218", "isotope": "Si-29", "isotropic": 48.8, "principal_values": [42.8, 50.9, 52.7]}], "localised_orbitals": [{"eV": -0.29, "spin": "up", "filling": 1.0, "share_on_the_near_atoms": 0.93, "largest_shares": {"O246": 0.36, "C284": 0.22, "Si215": 0.08, "Si218": 0.08}}, {"eV": -0.08, "spin": "down", "filling": 1.0, "share_on_the_near_atoms": 0.87, "largest_shares": {"O246": 0.32, "C284": 0.2, "Si215": 0.08, "Si218": 0.08}}, {"eV": 2.01, "spin": "up", "filling": 1.0, "share_on_the_near_atoms": 0.98, "largest_shares": {"C284": 0.52, "O246": 0.25}}], "included_correction_for_periodic_images_eV": 0.16, "near_atoms_angstrom": {"C284": [0.03, 0.21, -0.08], "O246": [-0.51, 1.38, -0.47], "Si215": [-1.27, -1.02, 0.59], "Si218": [1.87, -0.07, -0.16], "O244": [-1.5, -0.57, 2.12], "O235": [2.21, -0.92, 1.21], "O247": [-2.71, -0.87, -0.17], "O226": [-1.65, -0.25, -2.38], "O240": [-1.05, -2.67, 0.67], "O234": [2.35, -0.92, -1.54], "O278": [1.25, 1.08, -2.5], "O231": [2.82, 1.24, -0.06], "O262": [0.78, 2.96, 0.76], "Si209": [0.03, 3.06, -0.78], "Si211": [1.81, -0.37, -2.98], "Si193": [-3.08, -0.39, -1.66], "O282": [0.52, -1.24, -3.5], "O277": [0.99, -0.54, 3.6]}}, "change of HSE06's formation energy in a cell of twice the area, eV": -0.01, "higher_forms_without_the_electronic_search": {"HSE06": [{"eV_higher": 0.25, "net_spin_moment_mu_B": 1, "new_bonds_angstrom": {"Si201–O273": 1.96, "Si205–C284": 1.83, "Si209–C284": 1.82, "O273–C284": 1.32}, "broken_bonds_angstrom": {"Si205–O273": 2.86, "Si209–O273": 2.55}}], "r²SCAN": [{"eV_higher": 0.04, "net_spin_moment_mu_B": 1, "new_bonds_angstrom": {"Si215–C284": 1.88, "Si218–C284": 1.87, "O246–C284": 1.28}, "broken_bonds_angstrom": {"Si215–O246": 2.52, "Si218–O246": 2.8}}, {"eV_higher": 0.41, "net_spin_moment_mu_B": 1, "new_bonds_angstrom": {"Si205–C284": 1.77, "Si211–C284": 1.78, "Si218–O278": 1.8, "O278–C284": 1.33}, "broken_bonds_angstrom": {"Si205–O278": 2.7, "Si211–O278": 2.7}}, {"eV_higher": 1.44, "net_spin_moment_mu_B": 1, "new_bonds_angstrom": {"Si201–C284": 2.01, "Si209–C284": 1.77, "O273–C284": 1.36}, "broken_bonds_angstrom": {"Si209–O273": 2.77}}]}}], "to_add_to_HSE06's_formation_energies_eV": {"with C from 4H-SiC that is in equilibrium with the element Si": 0.55}, "charges_tried_and_not_held": {"HSE06": {"−2": "an electron lay in the stack's own empty states, wholly or in part"}, "r²SCAN": {"−2": "an electron lay in the stack's own empty states, wholly or in part"}}, "agreement_of_the_functionals": {"formation_energies_of_one_sign": "4 of 4"}, "run_times": ["r²SCAN relaxation in our DFT code, 39 runs (283 to 284 atoms): 42 to 884 s each on 16 vCPUs (AMD EPYC, AMD EPYC 9755, Intel Xeon, Intel Xeon 6975P-C).", "search of the defect's forms with the learned potential PET-MAD, 2 runs (284 atoms): 579 to 654 s each on 16 vCPUs (Intel Xeon).", "r²SCAN single point with a search for lower states in our DFT code, 5 runs (283 to 284 atoms): 96 to 416 s each on 16 vCPUs (AMD EPYC, Intel Xeon).", "r²SCAN rough single points on the proposed forms in our DFT code, 4 runs (284 atoms): 115 to 148 s each on 16 vCPUs (AMD EPYC 9755, Intel Xeon).", "relaxations with a learned potential, and not DFT, 8 runs (284 atoms): 7 to 19 s each on one shared H100.", "HSE06 relaxation in our DFT code, 6 runs (283 to 284 atoms): 272 to 3,008 s each on 16 vCPUs (AMD EPYC, Intel Xeon).", "HSE06 single point with a search for lower states in our DFT code, 10 runs (283 to 284 atoms): 32 to 162 s each on one H100.", "HSE06 relaxation in our DFT code, 6 runs (284 to 567 atoms): 35 to 82 s each on one H100.", "HISS single point with a search for lower states in our DFT code, 4 runs (284 atoms): 45 to 47 s each on one H100.", "HISS single point with a search for lower states in our DFT code (283 atoms): 56 s on one H200.", "TASK single point with a search for lower states in our DFT code, 4 runs (284 atoms): 12 to 14 s each on one H100.", "TASK single point with a search for lower states in our DFT code (283 atoms): 86 s on 16 vCPUs (AMD EPYC).", "r²SCAN relaxation in our DFT code (283 atoms): 18 s on one H100.", "HSE06 relaxation in our DFT code (566 atoms): 36 s on one H200."]}